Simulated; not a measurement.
{"material": "A free film of monoclinic (P2₁/c) HfO2 with (-111) faces, 6 layers of cations thick, at its crystal's own lattice, bare, doped with 1 × (2 Nd for Hf and 1 O vacancy) in the cell", "series": ["A free film of monoclinic (P2₁/c) HfO2 with (-111) faces, 6 layers of cations thick, at its crystal's own lattice, bare, doped with 1 × (a dopant's neutral group) in the cell. What changes is the dopant.", "A free film of a compound in the phase monoclinic (P2₁/c) with (-111) faces, 6 layers of cations thick, at its crystal's own lattice, bare, doped with 1 × (2 Nd for the host's cation and 1 O vacancy) in the cell. What changes is the compound.", "A free film of HfO2, 6 layers of cations thick, with 4 in each, at its crystal's own lattice, doped with 1 × (2 Nd for Hf and 1 O vacancy) in the cell. What changes is the phase and its face."], "method": "Plane-wave PAW DFT in VASP 6.6.1, with static nuclei and a 600 eV cutoff, on a neutral periodic film of Hf22Nd2O47 with 14 Å of vacuum and a dipole correction. It was cut from the crystal's r²SCAN+rVV10 structure (indexed on a cell of 5.087, 5.183 and 5.249 Å at 90.0°, 99.3° and 90.0°), with a face of 6.693 × 7.262 Å at 63.7°. The 4f shell of Nd is held in the core. Energies are on a 1×2 k-mesh that is shifted off Γ. Levels are on a 2×2 one with Γ, which can miss a band's edge, and so are HSE06's energies, as differences from r²SCAN+rVV10's. One-shot HSE06 is HSE06's energy and levels on r²SCAN+rVV10's orbitals, without self-consistency. There is no vibrational energy, substrate or electrode. The cell has 24 cation sites, 4 in each layer, so the dopants aren't dilute. At each depth the learned potential PET-MAD, with an electrostatic term of ours, searched their sites and surroundings, from the undoped film's r²SCAN+rVV10 structure. The dopants stay in the named layers of cations, or for an anion beside them, and anything that only balances their charge may lie about a layer further. The middle is only 2 layers under a face's, so it isn't the bulk. It is both central layers, which dopants may share, so the sign of the vacuum's step there can depend on which the search took. r²SCAN+rVV10 relaxed the lowest few, with every atom free and steps from PET-MAD, and the other functionals' values are single points on the lowest that keeps the phase, or failing that the lowest. For the solution energy the undoped film takes up 2 cations of hexagonal Nd2O3 and gives off 2 cations of monoclinic HfO2. By our own mark, a doped film keeps its phase if the bonds of the half of its cations that lie furthest from the dopants are, as vectors, within 0.16 Å of the undoped film's on average.", "known_errors": ["r²SCAN+rVV10's segregation energies, against 4 estimated from annealed surfaces (Y in ZrO2 and Al2O3, Ca in MgO and Mg in Al2O3): 143% off on average (our mark is 50%), and 3 are too large in size; 4 of 4 have the right sign. This missed our marks. Their trends across dopants, and the solution energies, are unchecked.", "The crystals' ionisation energies in HSE06, one-shot or self-consistent, against 9 from photoemission on oxides and GaN: 7% off on average (our mark is 10%), and 3 are too large in size; the changes between them are 71% off (mark 50%), and 24 of 27 go the right way. This missed our marks.", "A search with twice the effort, from another seed, found a lower form, by over 0.05 eV a cell, in 3 of 35 of the dopants' depths that keep their phase. The largest gain was 1.05 eV a cell, or 70% of their mean solution energy.", "In PBEsol, Quantum ESPRESSO's energies for each area differ from VASP's by 1.1% on average, in 82 of our bare films.", "On average over the 348 of our bare HfO2 films that had both, one-shot HSE06 differs from self-consistent HSE06 by 0.3% in the energy for each area, +0.05 eV (+0.6%) in the ionisation energy and +0.13 eV (+2.5%) in the gap.", "Another code, our DFT code, with its own PAW files, puts the polar, antipolar and tetragonal crystals' r²SCAN+rVV10 energies over the monoclinic's within 2.1 meV per cation of VASP's, and within 3.5%.", "A dopant's own empty level may be further off. One-shot gaps are wider than self-consistent ones by 10% in TiO2, 32% in CeO2, and within 5% of them in our other compounds that had both.", "A doped film often has several nearly tied forms, and which is lowest can change the vacuum's step by 1 eV, or as much as its whole size."], "doubts": ["Some of these results are doubtful; see the notes after them."], "thickness_at_the_crystal's_density_nm": 1.88, "segregation_energy_eV_per_Nd": {"about": "The film's energy with the dopants there, over that with them in its middle.", "in the top layer": {"r²SCAN+rVV10": -1.491, "r²SCAN": -1.468, "PBEsol": -1.381, "LDA": -1.407, "one-shot HSE06": -1.425, "methods_agree_on_the_sign": "yes"}, "in the second layer": {"r²SCAN+rVV10": -0.47, "r²SCAN": -0.419, "PBEsol": -0.439, "LDA": -0.536, "one-shot HSE06": -0.426, "methods_agree_on_the_sign": "yes"}}, "about_the_edges": "Against the vacuum beside each face. The film's own edges are its last filled and first empty levels, wherever in the film they lie.", "the_undoped_film's_own_edges_eV": {"r²SCAN+rVV10": {"top": {"ionisation_energy": 6.85, "electron_affinity": 2.66}, "bottom": {"ionisation_energy": 6.85, "electron_affinity": 2.66}, "gap": 4.19}, "one-shot HSE06": {"top": {"ionisation_energy": 7.6, "electron_affinity": 2.2}, "bottom": {"ionisation_energy": 7.6, "electron_affinity": 2.19}, "gap": 5.4}}, "about_the_sites": "Coordinations are Hoppe's effective ones, with their weighted bond lengths, and charges are Bader's. A vacancy's place is the undoped film's O site that is left over when the others are paired with the doped film's anions. Those often move so that two or more sites share the vacancy, and another of them, a few Å away, could then as well have been given.", "with_the_dopants": {"in the top layer": {"search": "PET-MAD relaxed 802 starts, of which 0 left the phase, and r²SCAN+rVV10 relaxed 1. Of PET-MAD's starts, 6 came from the forms that like dopants or hosts take.", "r²SCAN+rVV10_change_in_the_bonds_far_from_them_A": 0.0, "that_change_in_each_layer_from_the_top_A": [0.52, 0.08, 0.02, 0.01, 0.0, 0.0], "solution_energy_eV_per_Nd": {"r²SCAN+rVV10": -0.501, "r²SCAN": -0.485, "PBEsol": -0.483, "LDA": -0.565, "one-shot HSE06": -0.554, "methods_agree_on_the_sign": "yes"}, "change_from_the_undoped_film_in_the_top's_vacuum_over_the_bottom's_eV": {"r²SCAN+rVV10": -1.41, "r²SCAN": -1.42, "PBEsol": -1.37, "LDA": -1.38}, "the_film's_own_edges_eV": {"r²SCAN+rVV10": {"top": {"ionisation_energy": 5.43, "electron_affinity": 1.56}, "bottom": {"ionisation_energy": 6.84, "electron_affinity": 2.97}, "gap": 3.88}, "one-shot HSE06": {"top": {"ionisation_energy": 6.19, "electron_affinity": 1.36}, "bottom": {"ionisation_energy": 7.6, "electron_affinity": 2.78}, "gap": 4.82}}, "r²SCAN+rVV10_sites": [{"what": "Nd", "depth_under_the_top_layer_A": -0.29, "coordination": 5.9, "bond_A": 2.356, "bader_charge_e": 2.15}, {"what": "Nd", "depth_under_the_top_layer_A": -0.49, "distances_to_those_before_A": [3.57], "coordination": 5.0, "bond_A": 2.301, "bader_charge_e": 2.14}, {"what": "O vacancy", "depth_under_the_top_layer_A": -1.15, "distances_to_those_before_A": [3.69, 2.02]}]}, "in the second layer": {"search": "PET-MAD relaxed 855 starts, of which 0 left the phase, and r²SCAN+rVV10 relaxed 5. Of PET-MAD's starts, 12 came from the forms that like dopants or hosts take. The others ended +0.21, +0.28, +0.45 and +0.49 eV from this one.", "r²SCAN+rVV10_change_in_the_bonds_far_from_them_A": 0.05, "that_change_in_each_layer_from_the_top_A": [0.8, 0.61, 0.2, 0.09, 0.04, 0.03], "solution_energy_eV_per_Nd": {"r²SCAN+rVV10": 0.52, "r²SCAN": 0.564, "PBEsol": 0.459, "LDA": 0.306, "one-shot HSE06": 0.444, "methods_agree_on_the_sign": "yes"}, "change_from_the_undoped_film_in_the_top's_vacuum_over_the_bottom's_eV": {"r²SCAN+rVV10": -0.1, "r²SCAN": -0.1, "PBEsol": -0.12, "LDA": -0.12}, "the_film's_own_edges_eV": {"r²SCAN+rVV10": {"top": {"ionisation_energy": 6.74, "electron_affinity": 2.47}, "bottom": {"ionisation_energy": 6.83, "electron_affinity": 2.56}, "gap": 4.27}, "one-shot HSE06": {"top": {"ionisation_energy": 7.49, "electron_affinity": 2.0}, "bottom": {"ionisation_energy": 7.59, "electron_affinity": 2.09}, "gap": 5.49}}, "r²SCAN+rVV10_sites": [{"what": "Nd", "depth_under_the_top_layer_A": 2.96, "coordination": 7.3, "bond_A": 2.369, "bader_charge_e": 2.15}, {"what": "Nd", "depth_under_the_top_layer_A": 3.13, "distances_to_those_before_A": [3.63], "coordination": 7.1, "bond_A": 2.365, "bader_charge_e": 2.16}, {"what": "O vacancy", "depth_under_the_top_layer_A": -0.41, "distances_to_those_before_A": [4.9, 4.64]}]}, "in the middle": {"search": "PET-MAD relaxed 950 starts, of which 23 left the phase, and r²SCAN+rVV10 relaxed 5. Of PET-MAD's starts, 9 came from the forms that like dopants or hosts take. The others ended +0.00, +0.00, +0.04 and +0.04 eV from this one.", "r²SCAN+rVV10_change_in_the_bonds_far_from_them_A": 0.09, "that_change_in_each_layer_from_the_top_A": [0.11, 0.16, 0.4, 0.49, 0.06, 0.03], "solution_energy_eV_per_Nd": {"r²SCAN+rVV10": 0.99, "r²SCAN": 0.983, "PBEsol": 0.898, "LDA": 0.841, "one-shot HSE06": 0.871, "methods_agree_on_the_sign": "yes"}, "change_from_the_undoped_film_in_the_top's_vacuum_over_the_bottom's_eV": {"r²SCAN+rVV10": -0.44, "r²SCAN": -0.43, "PBEsol": -0.39, "LDA": -0.39}, "the_film's_own_edges_eV": {"r²SCAN+rVV10": {"top": {"ionisation_energy": 6.39, "electron_affinity": 2.75}, "bottom": {"ionisation_energy": 6.83, "electron_affinity": 3.18}, "gap": 3.64}, "one-shot HSE06": {"top": {"ionisation_energy": 7.14, "electron_affinity": 2.38}, "bottom": {"ionisation_energy": 7.58, "electron_affinity": 2.82}, "gap": 4.76}}, "r²SCAN+rVV10_sites": [{"what": "Nd", "depth_under_the_top_layer_A": 9.65, "coordination": 7.3, "bond_A": 2.392, "bader_charge_e": 2.17}, {"what": "Nd", "depth_under_the_top_layer_A": 6.44, "distances_to_those_before_A": [3.81], "coordination": 7.1, "bond_A": 2.367, "bader_charge_e": 2.16}, {"what": "O vacancy", "depth_under_the_top_layer_A": 8.26, "distances_to_those_before_A": [1.92, 3.64]}]}}, "r²SCAN+rVV10_structure_with_the_dopants_in_the_top_layer": {"cell_A": [[6.693, 0.0, 0.0], [3.221, 6.509, 0.0], [0.0, 0.0, 32.0]], "fractional_positions": {"O": "0.3347 0.4786 0.7819; 0.8272 0.9595 0.7780; 0.1047 0.1672 0.7723; 0.8184 0.5617 0.7609; 0.4811 0.1587 0.7252; 0.0530 0.6903 0.7167; 0.4495 0.7840 0.7124; 0.7970 0.2236 0.6897; 0.1445 0.3483 0.6775; 0.7161 0.8718 0.6672; 0.3946 0.5155 0.6551; 0.1219 0.8918 0.6441; 0.7994 0.5393 0.6287; 0.3567 0.0662 0.6234; 0.7180 0.1852 0.6109; 0.1011 0.5882 0.5889; 0.4564 0.7132 0.5786; 0.0155 0.2377 0.5718; 0.6986 0.8850 0.5587; 0.4218 0.2601 0.5442; 0.1043 0.9071 0.5308; 0.6631 0.4322 0.5240; 0.0185 0.5573 0.5123; 0.4055 0.9553 0.4921; 0.7614 0.0802 0.4801; 0.3207 0.6052 0.4733; 0.0027 0.2525 0.4601; 0.7257 0.6268 0.4458; 0.4087 0.2744 0.4329; 0.9672 0.7993 0.4260; 0.3239 0.9245 0.4144; 0.7064 0.3258 0.3934; 0.0680 0.4459 0.3821; 0.6236 0.9745 0.3754; 0.3093 0.6185 0.3624; 0.0305 0.9967 0.3482; 0.7167 0.6432 0.3346; 0.2712 0.1692 0.3273; 0.6296 0.2813 0.3155; 0.0202 0.6909 0.2960; 0.3717 0.8215 0.2853; 0.9260 0.3473 0.2787; 0.6025 0.9911 0.2549; 0.3350 0.3536 0.2462; 0.0350 0.0199 0.2354; 0.5685 0.5336 0.2318; 0.9473 0.6641 0.2181", "Nd": "0.2026 0.8252 0.7661; 0.7073 0.2989 0.7598", "Hf": "0.1613 0.3811 0.7446; 0.7185 0.8367 0.7325; 0.5155 0.2076 0.6606; 0.0427 0.6509 0.6504; 0.4730 0.7567 0.6478; 0.9928 0.2042 0.6395; 0.8175 0.5732 0.5619; 0.3433 0.0213 0.5544; 0.7768 0.1236 0.5485; 0.3026 0.5721 0.5399; 0.1236 0.9410 0.4638; 0.6482 0.3878 0.4558; 0.0803 0.4918 0.4504; 0.6050 0.9384 0.4424; 0.4269 0.3082 0.3663; 0.9521 0.7574 0.3578; 0.3894 0.8542 0.3516; 0.9075 0.3106 0.3443; 0.2497 0.1259 0.2633; 0.7399 0.6755 0.2628; 0.6890 0.2348 0.2542; 0.2029 0.6781 0.2459"}}, "notes_on_the_results": {"doubts": ["With the dopants in the second layer, the O vacancy has ended at or partly at the top face, so the values there include its own segregation."]}, "run_times": ["a crystal's r²SCAN+rVV10 relaxation in VASP, with steps from PET-MAD (12 atoms): 473 s on 16 vCPUs (AMD EPYC).", "a search of the faces with the learned potential PET-MAD, 2 runs (72 atoms): 205 to 261 s each on 16 vCPUs (AMD EPYC).", "a film's r²SCAN+rVV10 relaxation in VASP, with steps from PET-MAD, 13 runs (71 to 72 atoms): 611 to 2,200 s each on 16 vCPUs (AMD EPYC, Intel Xeon).", "a search of the dopants' sites with the learned potential PET-MAD, 12 runs (71 atoms): 263 to 610 s each on 32 vCPUs (AMD EPYC, Intel Xeon).", "a search of the dopants' sites with the learned potential PET-MAD, 6 runs (71 atoms): 36 to 88 s each on 8 vCPUs (AMD EPYC, Intel Xeon).", "a film's single points in VASP, in r²SCAN+rVV10, r²SCAN, PBEsol and the LDA, with Bader's charges by critic2, 4 runs (71 to 72 atoms): 1,076 to 2,177 s each on 16 vCPUs (AMD EPYC, Intel Xeon).", "a film's one-shot HSE06 single point in VASP, after one in r²SCAN+rVV10, 4 runs (71 to 72 atoms): 1,002 to 1,373 s each on 32 vCPUs (AMD EPYC, Intel Xeon).", "a crystal's single points in VASP, in r²SCAN+rVV10, r²SCAN, PBEsol and the LDA, with Bader's charges by critic2, 2 runs (5 to 12 atoms): 89 to 213 s each on 8 vCPUs (AMD EPYC).", "a crystal's one-shot HSE06 single point in VASP, after one in r²SCAN+rVV10, 3 runs (5 to 12 atoms): 54 to 283 s each on 8 vCPUs (AMD EPYC).", "a crystal's r²SCAN+rVV10 relaxation in VASP, with steps from PET-MAD (5 atoms): 235 s on 8 vCPUs (AMD EPYC).", "a crystal's single points in VASP, in r²SCAN+rVV10, r²SCAN, PBEsol and the LDA, with Bader's charges by critic2 (12 atoms): 176 s on 16 vCPUs (AMD EPYC)."]}